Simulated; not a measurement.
{"formula": "BaSrPdIn", "space_group": "R3m", "property": "Bader charges", "method": {"name": "r²SCAN+rVV10, with Bader's analysis of the density", "program": "our DFT code", "known_error": "In our tests on over 100 crystals, our DFT code's and VASP's mean charges of an element differed by 0.01 e in the median, and by about 0.3 e at most, in perchlorates, where our DFT code's match a calculation with all the electrons."}, "notes": ["A Bader charge is not an oxidation state: in a salt it's usually smaller, and in an alloy it also counts how the atoms share the space.", "Our own script averages the atoms' charges, and gives any maximum of the density on a bond between two like atoms of a non-metal or metalloid to those atoms.", "Electrons between the atoms, as in an electride, count as an atom's unless the density has a maximum there.", "The remaining notes are on the crystal's structure and ground state.", "r²SCAN+rVV10 can give a metal moments that are too large, or that the real one lacks, and can choose the wrong order."], "caution": "The crystal's structure or ground state is in some doubt; see the notes after the results.", "values": {"mean_charges_e": {"Ba": 0.95, "Sr": 0.99, "Pd": -1.31, "In": -0.63}, "mean_basin_volumes_Å3": {"Ba": 43.8, "Sr": 38.4, "Pd": 34.4, "In": 38.5}}, "structure": {"cell": {"a": 4.707, "c": 24.233}, "sites": [["Ba", "3a", 0, 0, 0], ["Sr", "3a", 0, 0, 0.1722], ["Pd", "3a", 0, 0, 0.4225], ["In", "3a", 0, 0, 0.758]], "relaxed_in": "r²SCAN+rVV10", "starting_structure": "a calculated one from the Alexandria database"}, "ground_state": {"method": "r²SCAN+rVV10", "program": "our DFT code", "energy_above_hull_meV_per_atom": 113, "magnetic_order": "ferromagnetic", "kind_of_order_is_decided_in_this_method": false}, "notes_on_the_results": {"notes": ["The remaining notes are on the crystal's structure and ground state.", "The magnetic order is undecided, since no order with opposed spins was tried."]}, "run_times": {"this_property": ["Our DFT code, r²SCAN+rVV10 single point with Bader charges (4 atoms, 1,372 k-points, spin-polarised): 45 s on 16 vCPUs (AMD EPYC)."]}}